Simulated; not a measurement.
{"formula": "WSi2", "space_group": "P6_222", "property": "a calculation that gave no result", "of": {"calculation": "a search for hops corrected by DFT", "settings": {"ion": "Si", "by": "interstitial", "charge": 0, "directions": 1}}, "method": {"name": "a search for hops corrected by DFT, for the crystal as relaxed in r²SCAN", "program": "UPET 0.3.1, and the DFT code"}, "notes": ["The remaining notes are on the crystal's structure and ground state.", "A real form can lie above another if it is made at high pressure or temperature. DFT can also misrank two forms, as r²SCAN puts rutile above anatase, and hcp Co above bcc.", "In an intermetallic compound, boride, carbide or silicide of a transition metal, the gap in r²SCAN can be too wide as well as too narrow."], "structure": {"cell": {"a": 4.58, "c": 6.609}, "sites": [["W", "3c", 0.5, 0, 0], ["Si", "6i", 0.1636, 0.3272, 0]], "relaxed_in": "r²SCAN", "starting_structure": "a calculated one from the Materials Project"}, "ground_state": {"method": "r²SCAN", "program": "dft", "energy_above_hull_meV_per_atom": 72, "magnetic_order": "none"}, "notes_on_the_results": {"notes": ["No barrier is given for interstitial Si in a neutral cell, since DFT didn't settle the saddle in 10 steps from the learned potential's structure. The search ran in the learned potential PET-MAD, in a supercell of 72 atoms that repeats every 9.2 Å, with the crystal's lattice held. The supercell is neutral, but its interstitial may pass charge to the crystal's bands, and a real one may be charged. As the potential relaxes it in this supercell, without DFT, the interstitial can rest in several forms. Form A is at (0.00, 0.00, 0.17), with 4 Si at 2.17 Å and 4 W at 2.58 Å. Form B, which is 0.12 eV higher, is at (0.00, 0.50, 0.17), with 4 Si at 2.17 Å and 4 W at 2.51 Å. In r²SCAN, form A is the lowest, and form B is 0.36 eV higher. Energies are counted from the interstitial's lowest form, and the potential's values, in the same supercell, are in brackets. Those, and the lengths of the hops, come from structures that the potential relaxed and DFT didn't. The interstitial's hop calculated in r²SCAN is one from form A to form B, in which 2 atoms move together, by 1.73 and 1.70 Å, with its saddle at 0.54 eV (0.43). DFT's steps broke off before they had settled the saddle at 0.54 eV, so that energy is only the last step's, and is no result. The potential's own energies, on structures that it relaxed and DFT didn't, give 0.43 eV in this supercell. Taken as they stand, DFT's give a path in all three directions at 0.54 eV. That figure comes from a run that broke down, so it is no result. For such a defect a potential can be much farther from DFT than for a simple ion in a salt. In the supercell the potential has 0.43 eV for the saddle that limits its own easiest path, and on the same structures, with no atom moved, a second potential, PET-OMat, has 0.43 eV.", "The remaining notes are on the crystal's structure and ground state.", "The crystal lies 72 meV per atom above another structure of this formula, a measured one (COD 1532195) in space group I4/mmm."]}, "run_times": {"this_calculation": ["The learned potential PET-MAD, relaxations and nudged elastic bands for an interstitial's hops (73 atoms, at least 4 paths, minima and saddles relaxed again with 289 atoms): 11 min on 16 vCPUs (AMD EPYC).", "The learned potential PET-MAD, finite-difference Hessian to precondition DFT's steps, 3 runs (73 atoms): 93 s each on 4 vCPUs (AMD EPYC), summing to 4.7 min.", "r²SCAN single point, 16 runs (73 atoms, 2×2×2 k-mesh, spin-polarised): 28 to 90 s each on 16 vCPUs, summing to 12 min.", "Together these used 6.3 vCPU-hours."]}}